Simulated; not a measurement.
{"step": "Ta(NH2)Cl3* + H* → Ta(NH2)Cl2* + HCl*", "face": "ε-TaN(10-11)", "about": "Part of a network of reactions for the thermal atomic layer deposition of TaN on itself. The slab was cut from the crystal at rev-vdW-DF2's lattice (a = 5.210, c = 2.913 Å), and is 9.2 Å thick, with its lowest 58% of atoms held and N outermost. In rev-vdW-DF2 it had the lowest surface energy of 12 endings with the film's own formula, of 4 low-index faces that aren't polar, each in its smallest cell. In rev-vdW-DF2's tests of this slab with Cl, CO and an adatom, a finer k-mesh than the energies' moved an energy of adsorption by up to 0.02 eV (0.7%), a wider cell (where the site was the same) by 0.006 eV (0.3%), and more held layers by 0.03 eV (1.1%), where the percentages are of those energies' mean size. Vibrations are taken on a rigid slab, so by the reduced mass the stretch of a bond to one of its N, other than H's, can be a quarter or more too low. The film is taken to be this form of the crystal, though it may grow in another, or be amorphous.", "method": "Plane-wave PAW DFT in our DFT code. rev-vdW-DF2 made the structures and vibrations, from starts that learned potentials proposed, and r²SCAN+rVV10, optB88-vdW and RPBE are single points on those structures. optB88-vdW is close kin to rev-vdW-DF2, so their agreement shows little, and RPBE has no dispersion, so it binds large fragments too weakly. A star marks what is adsorbed. Each fragment is alone in its cell on a clean face, where a film that grows is crowded and rough. Energies are electronic, with no zero-point energy unless they say so. The slab is Ta48N48, with its lowest 56 atoms held, in a cell of 1.12 nm² by 25 Å, with a dipole correction. Its k-mesh is 2×2 shifted for structures and 3×3 shifted for energies, which are extrapolated from a Gaussian smearing of 0.2 eV. Each energy had a search for lower electronic states. rev-vdW-DF2's also tested for a magnet, and the other methods have spin only where it found one. Wavenumbers are with the slab held still, so by the reduced mass the stretch of a bond to one of its atoms is too low, by up to about half where that atom is much the lighter. Reactants and products are each at their lowest found, and apart, from runs that aren't among those timed here. Atoms count as bonded within 1.22 times the sum of their covalent radii plus 0.1 Å, and hollows of different stacking aren't told apart.", "search": "The learned potential PET-MAD began 36 scans and 80 guesses with the bonds half made, and refined the lowest, which it also tried at 24 other places. Another learned potential climbed from 32 copies of the lowest tops. DFT tried 3 of the lowest paths, and a lower one may exist. Moves between sites and conformers are taken to be faster than the step. One calculator jumped between all these structures, which is the likely cause of any warning on its trajectory's energy.", "known_errors": ["Against 15 barriers of small molecules on Ru, Rh, Ir and NiAl, derived from measurements (three are those of functionals that match molecular beams, one of them RPBE), the mean absolute error was 0.41 eV (46% of the mean size) in rev-vdW-DF2, 0.50 (55%) in r²SCAN+rVV10, 0.35 (39%) in optB88-vdW and 0.16 (18%) in RPBE. On average rev-vdW-DF2 put the 7 from the gas 0.56 eV (77%) too low, the 5 splittings on the surface 0.29 eV (31%) too low and the 3 recombinations 0.28 eV (22%) too high. In rev-vdW-DF2, 29 differences between them of over 0.2 eV (0.87 on average) were 58% off, and 86% had the right sign. So rev-vdW-DF2 missed our pass mark (0.2 eV and 25%, with differences under 50% off and 85% right in sign). RPBE met it. Trends between faces are barely tested. No measured case had a halogen, a precursor or a large ligand, or was on Mo or a silicide.", "In all 26 whole reactions that were checked against tabulated enthalpies (of metal halides, carbonyls and RuO₄), all four methods put the way from the gaseous precursor to the film too far uphill, by a mean 1.6 to 1.9 eV a molecule (47% to 57% of the mean size). Their spread doesn't show this error, and how it's shared among the steps is unknown.", "A random 162 steps were searched again on PET-MAD alone, about three times as hard and from another seed. In rev-vdW-DF2 its top was over 0.1 eV lower (about 14% of a typical barrier) in 24, and that much higher in 11. Only 10 of the lower ones were converged saddles that lead to the products, and those were at most 0.5 eV lower.", "As a test of the program alone, VASP made r²SCAN+rVV10 single points on the same structures for 1099 steps of smaller fragments without spin. Its barriers differed from our DFT code's by a mean 0.004 eV (0.6% of their mean size), and by at most 0.03."], "outcome": "The top is a saddle that was converged on DFT's forces, with a negative curvature along its mode. DFT relaxations from its two sides gave the structures before and after it. Those could stop at 0.05 eV/Å, so either may be a shelf and no true minimum. The saddle's mode hardly changes the reacting Ta–Cl or Cl–H distance, so it's mainly another motion, such as a turn, a slide or an approach to the slab.", "top_above_the_reactants_eV": {"rev-vdW-DF2": 3.06, "r²SCAN+rVV10": 3.31, "optB88-vdW": 3.07, "RPBE": 2.82, "range": "0.49 eV, 16% of their mean size (0.25 eV without RPBE)"}, "rates": {"about": "By transition-state theory, at kT/h over the highest in free energy of the top and the two sides, with no tunnelling, diffusion or count of equivalent paths. Where two fragments meet, a constant is per site, and is to be multiplied by both coverages. The adsorbate's atoms vibrate harmonically on a rigid slab, with imaginary modes and those under 50 cm⁻¹ raised to that, which understates the entropy of what is loosely bound.", "°C": [200, 300, 400], "forward": {"rev-vdW-DF2_zero_point_change_to_the_top_eV": -0.01, "rev-vdW-DF2_prefactor_over_the_top_at_300_°C_per_s": "5.5e+12", "log10_rate_constant_per_s": {"rev-vdW-DF2": [-19.7, -14.1, -10.0], "r²SCAN+rVV10": [-22.4, -16.3, -11.9], "optB88-vdW": [-19.8, -14.1, -10.1], "RPBE": [-17.2, -11.9, -8.3], "range": [5.2, 4.4, 3.6], "range_without_RPBE": [2.7, 2.2, 1.9]}}}, "in_rev-vdW-DF2": {"apart": {"Ta(NH2)Cl3*": "Ta to 2 N and 4 Ta; Cl to 2 Ta; Cl to 1 Ta; N to 1 Ta", "H*": "H to 2 Ta", "Ta(NH2)Cl2*": "Ta to 2 N and 4 Ta; Cl to 1 Ta; N to 1 Ta"}, "along_the_path": {"before": {"eV_against_the_top_on_the_structures_mesh": -2.14, "parting_Ta1–Cl2_Å": 2.58, "forming_Cl2–H8_Å": 3.63, "bonded": "Ta to 1 N and 4 Ta; Cl to 1 Ta (×2); N to 1 Ta; H to 1 N"}, "top": {"eV_against_the_top_on_the_structures_mesh": 0.0, "parting_Ta1–Cl2_Å": 3.79, "forming_Cl2–H8_Å": 1.36, "bonded": "Ta to 1 N and 4 Ta; Cl to 1 Ta (×2); N to 1 Ta"}, "after": {"eV_against_the_top_on_the_structures_mesh": -0.06, "parting_Ta1–Cl2_Å": 3.84, "forming_Cl2–H8_Å": 1.32, "bonded": "Ta to 1 N and 4 Ta; Cl to 1 Ta (×2); N to 1 Ta"}}, "at_the_top": {"bonds_to_the_slab_Å": {"Ta1–N(s)": [2.08], "Ta1–Ta(s)": [2.79, 2.96, 3.15, 3.49], "Cl2–Ta(s)": [2.86], "Cl3–Ta(s)": [2.52], "N5–Ta(s)": [2.21]}, "own_bonds_Å": {"Ta1–Cl3": 2.54, "Ta1–Cl4": 2.31, "Ta1–N5": 2.14, "N5–H6": 1.02, "N5–H7": 1.03, "Cl2–H8": 1.36}, "bader_charge_e": -0.35, "bader_charges_e": {"Ta1": 1.43, "Cl2": -0.4, "Cl3": -0.63, "Cl4": -0.59, "N5": -1.26, "H6": 0.36, "H7": 0.37, "H8": 0.36}, "work_function_eV": {"clean": 4.28, "with_it": 4.2}, "d_band_centre_of_the_bonded_atoms_when_clean_eV": 0.9, "largest_move_of_a_slab_atom_Å": 0.3, "wavenumbers_cm-1": "29i 51 58 88 92 101 122 139 156 182 255 277 357 405 486 564 643 687 746 815 1504 1929 3322 3401", "structure_Å": "Ta1 0.00 0.00 1.34; Cl2 -1.94 3.21 1.94; Cl3 -0.57 -2.40 1.95; Cl4 1.09 1.49 2.71; N5 -2.14 -0.02 1.52; H6 -2.53 0.73 2.10; H7 -2.57 -0.90 1.83; H8 -2.97 2.67 1.23; Ta(s) 0.88 0.41 -1.28; Ta(s) -2.42 0.34 -0.64; Ta(s) -0.38 -2.24 -0.56; Ta(s) -0.41 2.96 -0.47; N(s) 1.28 -1.14 0.16"}}, "notes": ["HCl* has no energy, as it relaxed to Cl* + H*."], "run_times": ["a search for a fragment's poses with the learned potential PET-MAD (103 atoms): 636 s on 16 vCPUs (Intel Xeon).", "a search for a step's saddles with the learned potential PET-MAD (104 atoms): 3,474 s on 16 vCPUs (AMD EPYC).", "rev-vdW-DF2 search for a saddle and its ends in our DFT code, with the learned potential PET-MAD choosing the steps, 2 runs (104 atoms): 1,011 to 1,073 s each on 16 vCPUs (AMD EPYC, Intel Xeon).", "rev-vdW-DF2 relaxation of a slab in our DFT code (96 atoms): 72 s on 16 vCPUs (AMD EPYC).", "rev-vdW-DF2 single point on a slab in our DFT code, with a search for lower electronic states, 3 runs (96 to 104 atoms): 51 to 1,028 s each on 16 vCPUs (AMD EPYC, Intel Xeon).", "r²SCAN+rVV10 single point on a slab in our DFT code, with a search for lower electronic states, 2 runs (96 to 104 atoms): 514 to 528 s each on 16 vCPUs (Intel Xeon).", "optB88-vdW single point on a slab in our DFT code, with a search for lower electronic states, 2 runs (96 to 104 atoms): 78 to 123 s each on 16 vCPUs (AMD EPYC).", "RPBE single point on a slab in our DFT code, with a search for lower electronic states, 2 runs (96 to 104 atoms): 89 to 153 s each on 16 vCPUs (AMD EPYC, Intel Xeon).", "searches for saddles and their ends with a learned potential, and not DFT (104 atoms): 41 s on one shared H100.", "rev-vdW-DF2 force constants of an adsorbate by finite differences in our DFT code, 2 runs (104 atoms): 586 to 650 s each on 16 vCPUs (AMD EPYC)."]}